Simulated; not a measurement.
{"formula": "BiO(NO3)", "space_group": "Pcca", "property": "point defect", "of": {"defect": "F on O's site", "site": ["O", "4d", 0.25, 0, 0.0141]}, "method": {"name": "r²SCAN+rVV10 supercell at one k-point, searched from several starting structures in PBEsol, corrected for its size, and set against HSE06's band edges", "program": "VASP 6.6.1, with our DFT code for the band edges and the permittivity, and pydefect 0.10.1 for the correction"}, "notes": ["Only the nearest neighbours are listed, so longer bonds may be left out.", "The remaining notes are on the crystal's structure and ground state.", "Without spin–orbit coupling, a wide gap in r²SCAN+rVV10 of an oxide of Bi is typically within about 10% of the measured edge of absorption.", "With spin–orbit coupling a gap in r²SCAN+rVV10 is usually too narrow, so it needn't be nearer the real one than the gap without."], "caution": "Some of these results are doubtful; see the notes after them.", "values": {"stable_charges": null, "transition_levels": null, "formation_energy_with_fermi_level_at_valence_band_top_eV": null, "formation_energy_with_fermi_level_in_mid_gap_eV": null}, "structure": {"cell": {"a": 5.63, "b": 9.223, "c": 5.646}, "sites": [["Bi", "4c", 0, 0.1321, 0.25], ["N", "4c", 0, 0.6366, 0.25], ["O", "4c", 0, 0.5067, 0.25], ["O", "4d", 0.25, 0, 0.0141], ["O", "8f", 0.1351, 0.2896, 0.8878]], "relaxed_in": "r²SCAN+rVV10", "starting_structure": "a guess, made by putting other elements into another crystal's structure, and relaxing or resizing it with learned potentials"}, "ground_state": {"method": "r²SCAN+rVV10", "program": "our DFT code", "energy_above_hull_meV_per_atom": 0, "magnetic_order": "none"}, "notes_on_the_results": {"notes": ["Charges from +1 to −1 were calculated, in a supercell of 96 atoms whose images lie 11.3 Å apart. There, at one mean-value k-point, away from Γ, VASP relaxed twelve defect structures with PBEsol, and then, with r²SCAN+rVV10, the best at each charge that the defect held. A relaxation stops, often at its first step in the second functional, once it is predicted to gain under 4 meV more in the first or 8 meV in the second, and that gain is counted. One that runs out of steps may have up to 50 meV left. The size correction (after Kumagai and Oba) uses a static permittivity of 11 to 44 by axis. Of three sites it is on the one that is lowest at a charge of +1, by 1.28 and 1.57 eV in PBEsol. Its other charges were started only there, and on another site its levels may differ.", "The band edges are HSE06's, by our DFT code, 4.1 eV apart. Aligned by the mean electrostatic potential, HSE06's valence-band top lies 0.66 eV below r²SCAN+rVV10's, and its conduction-band bottom 0.40 eV above r²SCAN+rVV10's, whose gap is 3.03 eV with the supercell's settings. These values leave out spin–orbit coupling, which narrows the ground state's gap by 0.60 eV. Unless it is said below, a deep level stays put while those edges move, so its depth changes by that edge's shift.", "The defect's levels aren't settled, since at a charge of 0 a run didn't finish or didn't settle.", "The study goes on without counting those runs of the defect, so none of the numbers below is settled. That leaves no calculated state at a charge of 0, though one there may be stable. It may lie far lower, so any formation energy below may be far too high, and any charge beyond those that were calculated is a guess. As the Fermi level rises through the gap, the defect's charge goes from +1 to 0. (+1/0) isn't settled: at a charge of 0, a state that holds its electron may be missing. It isn't known whether the defect can turn negative.", "At a charge of +1, it has 4 Bi at 2.42 to 2.54 Å and 6 O at 2.77 to 2.81 Å, where O had 4 Bi at 2.29 to 2.39 Å and 6 O at 2.83 Å.", "Formation energy, not settled: 1.06 eV with the Fermi level in mid-gap (−0.99 eV at the valence-band top and 3.07 eV or less at the conduction-band bottom), with chemical potentials, counted from the elements at 0 K, of −2.65 eV for F and −0.16 eV for O, in equilibrium with N₂ gas at 1000 K and 1 bar, solid Bi₅O₇(NO₃) from the Materials Project and solid BiOF from the Materials Project. By these energies the crystal can't form from N₂ and O₂ at 1000 K and 1 bar (−1.03 eV for N and −1.10 eV for O), so the growth that needs the least of those gases is taken, whether or not it is the best. Where the energy is below zero, the defect would form until it had moved the Fermi level.", "At a charge of 0 at least one starting structure didn't settle, or rearranged the whole cell, and is left out. At a charge of −1 the extra electrons spread widely from each of the search's usual starting structures that settled in PBEsol, whose conduction band lies too low. So four distorted starting structures were relaxed again at a k-point where that band lies 0.14 eV higher. None gave a settled structure with those electrons localised in the gap. A DX centre isn't ruled out.", "These further numbers aren't settled. With a calculated band mass of 1.9 free-electron masses, a hydrogen-like model would bind the electron at a charge of 0 by roughly 0.038 eV."], "on_the_method": {"known_error": "Twenty donors' levels were 0.15 eV from measured ones on average, but the seven deeper than 0.1 eV were 0.4 off and the worst 1.4; formation energies were 0.5 eV off for Schottky and Frenkel pairs, nearly all in halides, and a like calculation of neutral oxygen vacancies was 0.8 eV off."}}, "run_times": {"this_property": ["Our DFT code, r²SCAN single point (24 atoms, 36 k-points): 14 s on 4 vCPUs (AMD EPYC).", "Our DFT code, r²SCAN single point (24 atoms, 150 k-points): 9 s on 16 vCPUs (AMD EPYC).", "Our DFT code, r²SCAN single point with band energies, 3 runs (24 atoms, 36 k-points): from 8 s (bands at 50 k-points) to 10 s (bands at 44 k-points) on 16 vCPUs (AMD EPYC), summing to 28 s.", "Our DFT code, HSE06 single point with band energies, 2 runs (24 atoms, 18 k-points): 50 s (bands at 1 k-point) and 61 s (bands at 3 k-points) on 16 vCPUs (Intel Xeon).", "Our DFT code, r²SCAN single point with band energies (24 atoms, 64 k-points, bands at 4 k-points): 25 s on 4 vCPUs (Intel Xeon).", "Our DFT code, r²SCAN DFPT Γ-point phonons, permittivity and Born charges with their ground state (24 atoms, 36 k-points, further k-points of its own for the field's response): 1.8 min on 16 vCPUs (Intel Xeon).", "Our DFT code, r²SCAN DFPT Γ-point phonons with their ground state (24 atoms, 120 k-points): 2.4 min on 16 vCPUs (Intel Xeon).", "pydefect, finite-size charge corrections, 11 runs: 2 to 4 s each on 4 vCPUs (AMD EPYC), summing to 34 s.", "Its runs, timed or not, include those on the perfect crystal, and any on an element, but not those behind its hull of competing phases."]}}